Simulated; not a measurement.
{"formula": "Ca6Sb2AsP", "space_group": "P2_1/c", "property": "effective masses", "method": {"name": "r²SCAN+rVV10 without spin–orbit coupling or phonons, as the bare bands' conductivity masses, averaged over each edge's carriers at 300 K", "program": "The DFT code and BoltzTraP2 26.3.1", "known_error": "In our tests against HSE06 with spin–orbit coupling, r²SCAN's mean masses were 8% off for the electrons of 12 semiconductors and 13% off for the holes of nine, which were mostly too light."}, "notes": ["A carrier's mass is the harmonic mean over directions.", "The distance to the next band is the least at one k-point, among the states within 0.1 eV of the edge.", "Spin–orbit coupling on its heavy atoms can change the masses markedly.", "The remaining notes are on the crystal's structure and ground state.", "The gap in r²SCAN+rVV10 is typically 20 to 30% too narrow, by our tests."], "values": {"electron_mass_mₑ": 0.91, "electron_masses_by_direction_mₑ": {"along b": 0.75, "along a": 0.83, "normal to the ab plane": 1.3}, "electron_density_of_states_mass_mₑ": 0.89, "effective_density_of_conduction_states_at_300_K_per_cm3": 2.1e+19, "conduction_bottom_at": "Γ", "distance_to_the_next_conduction_band_eV": 0.14, "hole_mass_mₑ": 0.78, "hole_masses_by_direction_mₑ": {"at 3° from the normal to the ab plane": 0.44, "along b": 0.94, "at 3° from a": 1.9}, "hole_density_of_states_mass_mₑ": 0.83, "effective_density_of_valence_states_at_300_K_per_cm3": 1.9e+19, "valence_top_at": "Γ", "distance_to_the_next_valence_band_eV": 0.02}, "structure": {"cell": {"a": 7.446, "b": 7.862, "c": 12.933, "beta": 125.13}, "sites": [["Ca", "4e", 0.1357, 0.1926, 0.4413], ["Ca", "4e", 0.251, 0.6976, 0.4402], ["Ca", "4e", 0.3712, 0.0525, 0.2526], ["Sb", "4e", 0.2296, 0.0696, 0.7498], ["As", "2a", 0, 0, 0], ["P", "2d", 0.5, 0, 0.5]], "relaxed_in": "r²SCAN+rVV10", "starting_structure": "a calculated one from the Alexandria database"}, "ground_state": {"method": "r²SCAN+rVV10", "program": "dft", "energy_above_hull_meV_per_atom": 13, "magnetic_order": "none"}, "run_times": {"this_property": ["r²SCAN+rVV10 single point with band energies, 6 runs (20 atoms, 18 k-points): from 18 s (bands at 33 k-points) to 61 s (bands at 320 k-points) on 16 vCPUs (AMD EPYC), summing to 3.8 min.", "BoltzTraP2, band interpolation and Boltzmann transport (20 atoms, 10 bands, 598 irreducible k-points): 15 s on 4 vCPUs (AMD EPYC).", "Together these used 62 vCPU-minutes."]}}